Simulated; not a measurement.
{"formula": "Zr2MnNi3", "space_group": "P6_3/mmc", "property": "electric field gradients and quadrupole couplings", "method": {"name": "r²SCAN", "program": "our DFT code", "known_error": "In our tests on 74 crystals, none a known magnet or with a U, 83 quadrupole couplings lay typically 10% from the measured ones, but small ones can be far off, and in four salts with nearly degenerate d orbitals Fe's Mössbauer splittings were mostly 1.6 to 3 times too large."}, "notes": ["The gradients are for atoms at rest. Vzz is the tensor's principal value of largest size. A coupling is the size of eQVzz/h, for the isotope's tabulated quadrupole moment Q (Stone, IAEA, INDC(NDS)-0833, 2021).", "The gradient at Ni is less sure than the known error says. In our repeats of gradients over 0.3 × 10²¹ V/m² that passed our other checks, our DFT code's and VASP's sizes differed by over a quarter at 17 of 48 sites of Ni and 12 of 44 of Ir, against 4% of all others.", "The remaining notes are on the crystal's structure and ground state.", "r²SCAN can give a metal moments that are too large, or that the real one lacks, and can choose the wrong order."], "caution": "Some of these results are doubtful; see the notes after them.", "values": {"sites": {"Zr": {"Vzz_1e21_V_per_m2": 1.71, "asymmetry": 0.24, "isotope": "91Zr", "quadrupole_coupling_size_MHz": 7.29, "highest_NQR_line_MHz": 2.16}, "Mn": {"Vzz_1e21_V_per_m2": -3.24, "asymmetry": 0.01, "Vzz_axis": "along c", "isotope": "55Mn", "quadrupole_coupling_size_MHz": 25.9, "highest_NQR_line_MHz": 7.76}, "Ni": {"Vzz_1e21_V_per_m2": 1.26, "asymmetry": 0.83, "isotope": "61Ni", "quadrupole_coupling_size_MHz": 4.92, "highest_NQR_line_MHz": 2.73}}}, "structure": {"cell": {"a": 5.001, "c": 7.987}, "sites": [["Zr", "4f", "1/3", "2/3", 0.0615], ["Mn", "2a", 0, 0, 0], ["Ni", "6h", 0.8309, 0.6618, 0.25]], "relaxed_in": "r²SCAN", "starting_structure": "a calculated one from the Alexandria database"}, "ground_state": {"method": "r²SCAN", "program": "our DFT code", "energy_above_hull_meV_per_atom": 47, "magnetic_order": "antiferromagnetic"}, "notes_on_the_results": {"notes": ["Among the atoms of Mn, Vzz lies along 2 different directions.", "By Löwdin's projections, Mn's d orbitals hold 5.71 electrons, and dxy + dx²−y² − (dxz + dyz)/2 − dz² is 0.00, with z along the axis of Vzz. These counts move charge from anions to cations, so they compare only between sites with like neighbours, and to about 0.03 electron. A positive imbalance makes Vzz more positive, but uneven p orbitals, which aren't counted, often outweigh it.", "At Zr and Ni, a coarser mesh of k-points may change the gradient by up to a quarter, or by 0.04 × 10²¹ V/m² where it is small.", "The gradients are those of the magnetic state, whose order, uneven filling of the orbitals or slight distortion can give a site a gradient or an asymmetry that the structure's symmetry forbids. Where it makes a site's atoms differ, the largest is given. Vzz runs from −0.69 to +1.26 at Ni. An NQR line leaves out the hyperfine field of that order, which would split it.", "Where the asymmetry is near 1, Vzz's sign and axis say little."]}, "run_times": {"this_property": ["Our DFT code, r²SCAN single point with electric field gradients, 2 runs (24 atoms, spin-polarised): 64 s (240 k-points) and 96 s (540 k-points) on 16 vCPUs.", "Our DFT code, r²SCAN single point (24 atoms, 300 k-points, spin-polarised): 93 s on 16 vCPUs (AMD EPYC).", "Together these used 67 vCPU-minutes."]}}